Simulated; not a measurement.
{"formula": "RbH", "space_group": "Pm-3m", "property": "effective masses", "method": {"name": "r²SCAN without spin–orbit coupling or phonons, as the bare bands' conductivity masses, averaged over each edge's carriers at 300 K", "program": "The DFT code and BoltzTraP2 26.3.1", "known_error": "In our tests against HSE06 with spin–orbit coupling, r²SCAN's mean masses were 8% off for the electrons of 12 semiconductors and 13% off for the holes of nine, which were mostly too light."}, "notes": ["The distance to the next band is the least at one k-point, among the states within 0.1 eV of the edge.", "The remaining notes are on the crystal's structure and ground state.", "The gap in r²SCAN is typically 20 to 30% too narrow, by our tests."], "structure": {"cell": {"a": 3.57}, "sites": [["Rb", "1a", 0, 0, 0], ["H", "1b", 0.5, 0.5, 0.5]], "relaxed_in": "r²SCAN", "starting_structure": "a calculated one from the Alexandria database"}, "values": {"electron_mass_mₑ": 0.42, "electron_density_of_states_mass_mₑ": 0.9, "effective_density_of_conduction_states_at_300_K_per_cm3": 2.1e+19, "conduction_bottom_at": "X", "distance_to_the_next_conduction_band_eV": 2.81, "hole_mass_mₑ": 0.58, "hole_density_of_states_mass_mₑ": 0.56, "effective_density_of_valence_states_at_300_K_per_cm3": 1e+19, "valence_top_at": "R", "distance_to_the_next_valence_band_eV": "over 3"}, "ground_state": {"method": "r²SCAN", "program": "dft", "energy_above_hull_meV_per_atom": 36, "magnetic_order": "none"}, "notes_on_the_results": {"notes": ["Holes, whose edge lies at R: 0.58 mₑ in all directions. Their density-of-states mass, with all bands and valleys, is 0.56 mₑ. At the edge's own wavevector, the next band lies 11.75 eV lower. Among the states within 0.1 eV of the edge, that vertical distance falls to about 11.61 eV.", "The remaining notes are on the crystal's structure and ground state.", "The crystal lies 36 meV per atom above another structure of this formula, a measured one (COD 4106785) in space group Fm-3m."]}, "run_times": {"this_property": ["r²SCAN single point with band energies, 6 runs (2 atoms, 256 k-points): from 2 s (bands at 55 k-points) to 4 s (bands at 320 k-points) on 4 vCPUs (AMD EPYC), summing to 15 s.", "BoltzTraP2, band interpolation and Boltzmann transport (2 atoms, 2 bands, 232 irreducible k-points): 17 s on 4 vCPUs (Intel Xeon).", "Together these used 2.1 vCPU-minutes."]}}